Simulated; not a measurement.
{"formula": "Pb2Nb2O3(SeO3)4", "space_group": "C2/c", "property": "relaxed structure and ground state", "method": {"name": "rev-vdW-DF2", "program": "VASP 6.6.1", "in_general": "The crystal is relaxed with density functional theory in VASP, a plane-wave PAW code, using rev-vdW-DF2, a nonlocal van der Waals functional, with spin. DFT starts from a learned potential's guess (PET-MAD or PET-OMat) where that lies near the starting structure, and from the starting structure too where the guess goes far. A few collinear magnetic orders are tried wherever a moment survives, and the relaxation keeps the starting symmetry unless such an order lowers it. All this is at 0 K, for perfectly ordered crystals, without zero-point energy, spin–orbit coupling or a Hubbard U. VASP gives the energies, forces and stresses, and our own optimiser moves the atoms and the cell, with the stress corrected for the finite cutoff.", "caveats": ["Spin–orbit coupling, which is left out, may narrow this gap. In our tests on 186 insulators with lead, pooled over methods from PBE and r²SCAN to hybrids and G₀W₀, it took 0.3 eV off the gap in the median, and up to 1.4."]}, "structure": {"cell": {"a": 26.739, "b": 7.041, "c": 7.702, "beta": 94}, "sites": [["Pb", "8f", 0.2031, 0.1141, 0.3112], ["Nb", "8f", 0.0711, 0.4914, 0.2376], ["Se", "8f", 0.0787, 0.0692, 0.5133], ["Se", "8f", 0.188, 0.3906, 0.9384], ["O", "4e", 0, 0.4933, 0.25], ["O", "8f", 0.0734, 0.2267, 0.6901], ["O", "8f", 0.0752, 0.2191, 0.3309], ["O", "8f", 0.0759, 0.4275, 0.0105], ["O", "8f", 0.1403, 0.0139, 0.5304], ["O", "8f", 0.1486, 0.4939, 0.2795], ["O", "8f", 0.2178, 0.2326, 0.8126], ["O", "8f", 0.2334, 0.4346, 0.4533]], "relaxed_in": "rev-vdW-DF2", "starting_structure": "a measured one from the Crystallography Open Database", "before_relaxation": {"space_group": "C2/c", "cell": {"a": 26.493, "b": 7.001, "c": 7.686, "beta": 94.5}, "sites": [["Pb", "8f", 0.2024, 0.1119, 0.3125], ["Nb", "8f", 0.071, 0.4913, 0.2371], ["Se", "8f", 0.0787, 0.0733, 0.5139], ["Se", "8f", 0.1888, 0.391, 0.938], ["O", "4e", 0, 0.4969, 0.25], ["O", "8f", 0.074, 0.2281, 0.6875], ["O", "8f", 0.0751, 0.2215, 0.3364], ["O", "8f", 0.0747, 0.4265, 0.0152], ["O", "8f", 0.1396, 0.0171, 0.532], ["O", "8f", 0.1481, 0.4935, 0.2856], ["O", "8f", 0.2171, 0.2339, 0.8131], ["O", "8f", 0.2345, 0.4374, 0.4517]]}}, "values": {"volume_Å3_per_atom": 15.72, "density_g_per_cm3": 5.31, "formation_energy_eV_per_atom": -1.555, "band_gap_eV": 2.71, "least_direct_gap_eV": 2.71, "magnetic_order": "none"}, "measured": ["Measured at an unlisted temperature: a = 26.493 Å, b = 7.001 Å, c = 7.686 Å and β = 94.50° (Li et al., Inorganic Chemistry, 2010; COD 4315915). The relaxed volume is 1.8% larger. In the measured cell, the relaxed fractional coordinates put every atom within 0.05 Å of its measured place."], "notes_on_the_results": {"notes": ["Relaxed Pb₂Nb₂O₃(SeO₃)₄: space group C2/c, 46 atoms in the primitive cell, 15.72 Å³ per atom, 5.31 g/cm³", "Neighbours: Pb has 8 O at 2.42 to 3.05 Å [1 more O at 3.51 Å]. Nb has 6 O at 1.82 to 2.17 Å [NbO₆ octahedron, uneven bonds, angles 82 to 101°]. Se1 and Se2 have 3 O at 1.69 to 1.77 Å [SeO₃ trigonal pyramid]. O1 has 2 Nb at 1.91 Å (179° apart). O2, O3 and O6 have 1 Se at 1.76 to 1.77 Å and 1 Nb at 2.02 to 2.08 Å (Se–O–Nb 131 to 147°). O4 has 2 Nb at 1.82 and 2.17 Å (149° apart). O5 and O7 have 1 Se at 1.69 to 1.71 Å and 2 Pb at 2.47 to 2.79 Å. O8 has 1 Se at 1.73 Å and 3 Pb (1 at 2.42, 1 at 2.61 and 1 at 3.02 Å). The shortest Nb–Nb distance is 3.82 Å.", "Formation energy: −1.555 eV per atom, from fcc Pb (space group Fm-3m), bcc Nb (space group Im-3m), trigonal Se (space group P3_121) and O₂ molecules.", "Magnetism: no moments survive from a start with parallel spins.", "Band gap (rev-vdW-DF2): 2.71 eV, direct, at a point near k = (0.67, 0.44, 0). The valence bands are as high at a point near k = (0.5, 0.42, −0.17), to within 0.01 eV. The conduction bands are as low at a point near k = (0.5, 0, −0.17), to within 0.01 eV. Spin–orbit coupling, which is left out, may narrow this gap. In our tests on 186 insulators with lead, pooled over methods from PBE and r²SCAN to hybrids and G₀W₀, it took 0.3 eV off the gap in the median, and up to 1.4. Here k is in the reciprocal axes of the conventional cell."]}, "run_times": {"this_calculation": ["The learned potential PET-MAD, first guess at the structure, which DFT may not use (46 atoms): 17 s on 4 vCPUs (AMD EPYC).", "VASP, rev-vdW-DF2 single point, 2 runs (46 atoms): 4.0 min (9 k-points, spin-polarised, light settings) and 15 min (36 k-points) on 32 vCPUs.", "The learned potential PET-OMat, finite-difference Hessian to precondition DFT's relaxation (46 atoms): 14 s on 4 vCPUs (Intel Xeon).", "VASP, rev-vdW-DF2 relaxation (46 atoms, 9 k-points, 5 steps): 21 min on 32 vCPUs (Intel Xeon).", "VASP, rev-vdW-DF2 single point with band energies (46 atoms, 15 k-points, bands at 104 k-points): 57 min on 32 vCPUs (Intel Xeon).", "Together these used 52 vCPU-hours."]}}